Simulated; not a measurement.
{"property": "binding of a point defect to a dislocation", "host": "Ge", "host_structure": "diamond-cubic", "dislocation": "90° Shockley partial", "burgers_vector": "1/6⟨112⟩, 2.32 Å long", "line": "⟨110⟩", "glide_plane": "{111}", "form": "glide set, with the double-period reconstruction", "defect": "B in place of Ge", "series": ["Substitutes for Ge, and its vacancy, at the 90° Shockley partial (double period) in Ge, by defect", "B in place of Ge at the dislocations of Ge, by dislocation", "Substitutional B at the 90° Shockley partial (double period) in diamond-cubic elements, by host"], "definition": "The defect's energy in the perfect crystal less that at its best place found at the core, each over the same cell without it, so that a positive value means attraction. The defect is defined by the atoms added and removed, and may take any shape. The main value has the Fermi level at the middle of each method's own gap, and on each side the charge that HSE06 makes stable there, among those found. The cores' own bands keep their filling.", "cell": "A periodic cell of 576 atoms, 16.1 Å long along the line, has two straight dislocations of opposite sign, joined by a ribbon of intrinsic stacking fault. Each lies 20 Å from the nearest other, and the cell was strained to cancel its mean stress, except along the line. One dislocation takes the defect.", "method": "Plane-wave PAW DFT in our DFT code, at 0 K, with no vibrations or spin–orbit coupling. Every run has a cutoff of 330 eV (the middle of its fade, and below the program's default for many elements), with our DFT code's larger frozen core for Ge, and Gaussian smearing of 0.01 eV. r²SCAN relaxed the structures, at its own lattice. The values in HSE06 and a dielectric-dependent r²SCAN hybrid (5.6% exact exchange, which is 1/ε∞ in r²SCAN) are single points on those. Each supercell's energy follows our DFT code's search for lower electronic states, magnetic ones included. The reference is a perfect supercell of 576 atoms with the same length along the line. Forces are under 0.02 eV/Å, at the k-point (¼, ¼, ¼). Charged cells have Kumagai and Oba's correction, with r²SCAN's static permittivity (a mean of 17.7), and the two cells are aligned by the potential at the atoms farthest from the cores. A charge counts only where our own test finds its carriers bound to the defect, and not spread through the cell or along a core. A carrier that only a hybrid's own relaxation would trap is missed.", "search": "At the core the learned potential PET-MAD made 79 relaxations, from unlike sites and from random leaps. At each charge of the main search another learned potential relaxed 59 starts. DFT relaxed 11 structures: the lowest of those and some sites picked for their strain or bonding, and at other charges its own lowest and some with a bond opened. The perfect crystal was searched likewise, with 3 in DFT.", "known_errors": "This kind of calculation missed its small check against measurements. In Si, r²SCAN binds neutral O 44% and neutral B 90% more strongly than measured, and neutral Au 53% more weakly, though measurements average over sites. A weaker check of sites, mostly against images of nitride alloys, passed with 9 of 10: in eight cases in GaN, AlN and diamond (four from one experiment) r²SCAN puts the solute on the observed side of the core, as its size alone would, and in GaN it picks the dislocation that gathers more Al, but not the one that gathers more Mg. Binding energies in other hosts, and the charge levels, are unchecked. In 15 repeats, a cell with 1.8 times the atoms changed r²SCAN's binding by 0.025 eV (3%) on average, and by up to 0.08 eV (20%) for a charged dopant in GaAs. In 5, a longer line changed it by 0.016 eV (1%) on average. In 29 random cases, two searches from different seeds, one twice as wide and neither with exchanges of atoms, gave main values within 0.05 eV in 25. For a vacancy and an interstitial in SiC they differed by 0.6 and 0.7 eV (19 and 66%). In 6 cases the energy at some charge differed by over 0.1 eV, so the other charges and the levels are less sure. On 67 bindings in 14 semiconductors, r²SCAN in VASP differed by 0.024 eV (2%) on average, and at most by 0.18 eV (43%), for Cu in InP. That leaves out five in which VASP ended in another spin state, and those in which it gave no value. In 58 tests of r²SCAN, PBEsol and RPBE on small cells, these settings gave forces within 0.5% of those at 600 eV with the default cores.", "doubts": ["Some of these results are doubtful; see the notes after them."], "charge": {"at_the_core": -1, "in_the_perfect_crystal": -1}, "binding_energy_eV": {"r²SCAN": 0.36, "HSE06": 0.38, "dielectric-dependent r²SCAN hybrid": 0.37}, "agreement": "All find attraction. They span 0.02 eV, or 5% of their mean size.", "by_charge": {"+1": {"r²SCAN at the core": "leaves holes in a band", "r²SCAN in the perfect crystal": "leaves holes in a band"}, "0": {"r²SCAN at the core": "leaves holes in a band", "r²SCAN in the perfect crystal": "leaves holes in a band"}, "−1": {"r²SCAN at the core": "4 Ge at 2.09–2.14 Å, 0.0 μB", "r²SCAN in the perfect crystal": "4 Ge at 2.15 Å, 0.0 μB", "binding_eV": {"r²SCAN": 0.36, "HSE06": 0.38}}}, "charge_levels": {"about": "Transitions between the charges that count, in eV above the perfect crystal's valence edge, so with no shallow, hydrogen-like ones. HSE06 has only the charges that r²SCAN makes stable in or near its gap, at the core or in the crystal. The core's are given only within the window in which the clean core stays neutral, as judged by the clean array's bands and by opening a bond to trap two carriers.", "r²SCAN": {"crystal's_gap": 0.34, "in_the_perfect_crystal": "none found", "window": [0.02, 0.24], "at_the_core": "none found", "binding_eV_with_the_Fermi_level_at_the_window's_ends": [0.36, 0.36]}, "HSE06": {"crystal's_gap": 0.77, "in_the_perfect_crystal": "none found", "window": [0.04, 0.61], "at_the_core": "none found", "binding_eV_with_the_Fermi_level_at_the_window's_ends": [0.38, 0.38]}}, "by_place": {"about": "r²SCAN's binding at each unlike place that it relaxed, with the charge −1 there and in the perfect crystal.", "columns": ["x from the core's middle (Å)", "y", "the clean site's volume (% over the crystal's)", "nearest atoms", "binding (eV)"], "rows": [[-2.2, -3.9, -5.8, "4 Ge at 2.09–2.14 Å", 0.36], [1.2, -3.8, -5.1, "4 Ge at 2.09–2.14 Å", 0.32], [-3.2, -3.0, -3.7, "4 Ge at 2.11–2.14 Å", 0.24], [-9.2, 9.4, 0.2, "4 Ge at 2.15–2.16 Å", -0.01, "between the dislocations"], [0.8, -0.7, 0.6, "4 Ge at 2.11–2.22 Å", -0.22], [2.5, 3.6, 7.2, "4 Ge at 2.16–2.28 Å", -0.51]]}, "structures_in_r²SCAN": {"about": "Of the main states. Atoms are given in Å from the guest, with z along the line, and at the core y normal to {111}. The crystal's nearest neighbours are 2.46 Å apart. A Löwdin charge depends on its basis, and suits only a comparison of the two places.", "clean_core": {"period_ang": 8.03, "in_8.03_ang_of_line": {"rings_of_3_4_5_or_7_atoms": {"5": 4, "7": 8}, "atoms_without_their_four_usual_neighbours": {}}, "shortest_and_longest_bonds_ang": {"Ge–Ge": [2.4, 2.58]}, "least_and_greatest_bond_angle_deg": [94, 134]}, "at_the_core": {"ang_from_the_core's_middle": 4.5, "side": "the extra half-plane's (compressed)", "clean_site's_Voronoi_volume_percent_over_the_crystal's": -5.8, "clean_site's_neighbours": {"Ge": 4}, "electron's_potential_energy_at_the_clean_site_over_the_far_atoms'_eV": 0.22, "nearest_atoms": "4 Ge at 2.09–2.14 Å", "ang_off_its_site": 0.02, "host_atoms_that_moved_over_0.3_bonds": 0, "Lowdin_charge_e": -0.62, "moment_added_to_the_cell_muB": 0.0, "charge_correction_eV": 0.04, "atoms": ["B 0.00 0.00 0.00", "Ge 1.95 0.75 0.14", "Ge -0.02 -2.09 -0.02", "Ge -0.97 0.75 1.73", "Ge -0.89 0.84 -1.75", "Ge 1.65 3.17 0.67", "Ge -0.66 3.18 1.69", "Ge 3.32 0.04 -1.83", "Ge 1.08 -3.09 1.95", "Ge -3.26 0.17 -2.00", "Ge -2.26 -3.09 -0.03", "Ge 1.07 -3.12 -1.97", "Ge -3.31 0.12 1.95", "Ge 3.31 0.05 2.05", "Ge 0.02 0.15 -3.93", "Ge 0.02 0.15 3.93", "Ge -0.74 3.33 -2.04"]}, "in_the_perfect_crystal": {"nearest_atoms": "4 Ge at 2.15 Å", "ang_off_its_site": 0.0, "host_atoms_that_moved_over_0.3_bonds": 0, "Lowdin_charge_e": -0.58, "moment_added_to_the_cell_muB": 0.0, "charge_correction_eV": 0.04, "atoms": ["B 0.00 0.00 0.00", "Ge 0.00 2.15 0.00", "Ge -2.03 -0.72 0.00", "Ge 1.01 -0.72 1.76", "Ge 1.01 -0.72 -1.76", "Ge -1.12 3.21 -1.95", "Ge -3.40 -0.01 -1.95", "Ge -1.12 3.21 1.95", "Ge -3.40 -0.01 1.95", "Ge 2.25 3.21 0.00", "Ge -2.28 -3.19 0.00", "Ge 3.39 -0.01 -1.97", "Ge 3.39 -0.01 1.97", "Ge 1.14 -3.19 1.97", "Ge 1.14 -3.19 -1.97", "Ge 0.01 -0.01 3.93", "Ge 0.01 -0.01 -3.93"]}}, "notes_on_the_results": {"doubts": ["Our DFT code warned of gap_may_close in HSE06 and the dielectric-dependent r²SCAN hybrid."]}, "run_times": ["r²SCAN relaxation of the host alone in the dipole's cell, with a search for lower electronic states, in our DFT code (576 atoms): 376 s on 32 vCPUs (AMD EPYC).", "a search of a defect's sites and shapes, with the learned potential PET-MAD, 2 runs (576 atoms): 164 to 331 s each on 16 vCPUs (AMD EPYC).", "r²SCAN relaxation of the defect in the dipole's cell, with a search for lower electronic states, in our DFT code, 11 runs (576 atoms): 383 to 1,057 s each on 32 vCPUs (AMD EPYC).", "relaxations with a learned potential, and not DFT, 6 runs (576 atoms): 4 to 13 s each on one shared H100.", "HSE06 single point of the defect in the dipole's cell, with a search for lower electronic states, in our DFT code (576 atoms): 46 s on one H200.", "HSE06 single point of the host alone in the dipole's cell, with a search for lower electronic states, in our DFT code (576 atoms): 48 s on one H200.", "r²SCAN relaxation of carriers that the clean core traps, in the dipole's cell, with a search for lower electronic states, in our DFT code, 2 runs (576 atoms): 417 to 443 s each on 32 vCPUs (AMD EPYC).", "dielectric-dependent r²SCAN hybrid single point of the defect in the dipole's cell, with a search for lower electronic states, in our DFT code (576 atoms): 58 s on one H200.", "dielectric-dependent r²SCAN hybrid single point of the host alone in the dipole's cell, with a search for lower electronic states, in our DFT code (576 atoms): 61 s on one H200.", "r²SCAN relaxation of the host alone in the perfect supercell, with a search for lower electronic states, in our DFT code (576 atoms): 359 s on 32 vCPUs (AMD EPYC).", "r²SCAN relaxation of the defect in the perfect supercell, with a search for lower electronic states, in our DFT code, 3 runs (576 atoms): 363 to 486 s each on 32 vCPUs (AMD EPYC).", "HSE06 single point of the defect in the perfect supercell, with a search for lower electronic states, in our DFT code (576 atoms): 48 s on one H200.", "HSE06 single point of the host alone in the perfect supercell, with a search for lower electronic states, in our DFT code (576 atoms): 46 s on one H200.", "dielectric-dependent r²SCAN hybrid single point of the defect in the perfect supercell, with a search for lower electronic states, in our DFT code (576 atoms): 58 s on one H200.", "dielectric-dependent r²SCAN hybrid single point of the host alone in the perfect supercell, with a search for lower electronic states, in our DFT code (576 atoms): 62 s on one H200."]}